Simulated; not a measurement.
{"property": "adsorption energy", "adsorbate": "RuCpEt(CO)2", "adsorbate_name": "dicarbonyl(cyclopentadienyl)(ethyl)ruthenium", "adsorbate_formula": "C9H10O2Ru", "surface": "TiN(111), with a full layer of NH in the places of the next N", "series": ["Adsorption of compounds of Ru on TiN(111), with a full layer of NH in the places of the next N, changing the ligands", "Adsorption of RuCpEt(CO)2 on TiN(111), changing how the surface is ended"], "definition": "The energy of the slab with one adsorbate, less those of the relaxed clean slab and the free adsorbate, so that a negative one means binding. It has no zero-point, thermal or spin–orbit term.", "method": "Plane-wave PAW DFT, with a dipole correction and Gaussian smearing of 0.2 eV, extrapolated to none. r²SCAN+rVV10 relaxed the slabs at a cutoff of 570 eV with a shifted 2×2 mesh, and their energies are single points with a shifted 3×3 mesh. rev-vdW-DF2 and vdW-DF2 each relaxed the lowest structure and its references again, with no search of its own (so a looser form may be lower in it) and with the slab scaled to its own lattice, at 510 eV (570 for vdW-DF2). The free adsorbate is in a box, at Γ with 0.01 eV of smearing, relaxed from a conformer that the learned potential OrbMol chose. The DFT code's cutoffs are the middle of a smooth edge, and its single points have its search for lower electronic states. The slab's runs have no spin, and that with the adsorbate was tested for a magnetic state.", "slab": "The slab was cut from the bulk crystal, with 7 atomic layers, of which 4 are Ti. The lowest 3 are held at the bulk's places. A held layer of O covers its back. Its cell has 48 Ti, 48 N, 12 H and 12 O, and one adsorbate on one side, which is 1.08 per nm².", "search": "The learned potential PET-MAD with D3 and another learned potential proposed poses from 240 starts and 48 further moves. DFT took a few steps in 14 trials, and went on to relax 4. The search was for the whole molecule, and didn't look for its reactions, whose products may lie much lower. A further search with PET-MAD, from 80 more starts, let the molecule's ligands slip on its metal, and DFT's trials include its best whole poses. Starts were put in contact, so a barrier may lie between the gas and a structure here.", "known_errors": "This sort of face wasn't checked against measurements. On others r²SCAN+rVV10 mostly bound small adsorbates too strongly, with mean errors of 23% for atoms, radicals and CO on bare metals, 31% for other molecules there and 41% on bare conducting compounds. Against the RPA on its own structures, on Cu, Ru, Mo and TiN, r²SCAN+rVV10 bound molecules more strongly by 0.42 eV on average (44%, in 38 cases), and atoms and radicals by 0.45 eV (12%, in 17). rev-vdW-DF2 did so by 21% and 13%. In 70 random cases, two searches that were at least as thorough as this one differed by over 0.05 eV in five (by up to 1.2 eV, or about 50%), and in a sixth only one of them found a minimum with the molecule whole. So a lower structure is missed in a few per cent or more. In 25 cases, 1.3 to 2 times the area moved the energy by 0.02 eV on average (1%), and 0.19 at most. On ten metallic faces two more held layers moved CO's and O's energies by 0.06 eV on average (2%), and by 0.13 at most.", "notes": ["The full, ordered layer is an idealised ending."], "adsorption_energy_eV": {"r²SCAN+rVV10": -0.74, "rev-vdW-DF2": -0.62, "vdW-DF2": -0.63}, "agreement": "The 3 functionals agree on the sign. They span 0.12 eV, or 16% of r²SCAN+rVV10's value.", "log10_of_the_desorption_rate_per_s": {"about": "Only an estimate, which takes the binding energy for the barrier. Its prefactor of 1e16 per second is assumed, and could be off by two or three powers of ten. Each 0.1 eV of error in the energy is about another, and r²SCAN+rVV10 mostly binds too strongly, so the true rate is probably higher, and may lie outside the range. A reaction may come first.", "150 °C": {"r²SCAN+rVV10": 7, "range_over_the_functionals": [7, 9]}, "300 °C": {"r²SCAN+rVV10": 9, "range_over_the_functionals": [9, 11]}}, "in_r²SCAN+rVV10": {"geometry": {"about": "A bond here is a distance within 0.4 Å of the sum of two covalent radii, or 0.3 Å with H.", "binding": "No atom of it is within bonding distance of the surface, and it has no ordinary hydrogen bond.", "pair_that_comes_nearest_to_a_bond_ang": {"adsorbate O to surface H": 2.35}, "height_of_its_lowest_C_over_the_outermost_N_ang": 2.97, "largest_move_in_the_slab_but_for_H_ang": {"Ti": 0.02}, "shortest_distance_to_its_periodic_images_ang": 4.83}, "parts_of_the_energy_eV": {"straining_the_slab": 0.04, "straining_the_adsorbate": 0.01, "between_its_periodic_images_without_the_slab": -0.04, "joining_the_two_in_those_shapes": -0.75}, "rVV10's_term_within_the_whole_eV": -0.55, "bader_charges_e": {"net_on_the_adsorbate's_atoms": -0.02}, "dipole_of_the_free_adsorbate_debye": 3.34, "work_function_clean_and_covered_eV": [2.49, 2.77], "other_relaxed_structures": [{"binding": "No atom of it is within bonding distance of the surface. It accepts 1 hydrogen bond.", "energy_from_the_same_zero_eV": -0.69}], "structure": {"about": "In Å, from the slab's nearest atom, with z along the outward normal.", "cell_ang": [[10.347, 0.0, 0.0], [-5.174, 8.961, 0.0], [0.0, 0.0, 31.0]], "adsorbate": ["Ru -1.68 -3.25 3.26", "C 0.21 -2.16 3.94", "C -0.91 -1.34 4.26", "C -1.54 -0.97 3.05", "C -0.81 -1.57 1.97", "C 0.27 -2.28 2.53", "H 0.91 -2.59 4.65", "H -1.22 -1.04 5.25", "H -2.42 -0.35 2.95", "H -1.03 -1.47 0.91", "H 1.00 -2.86 1.98", "C -1.86 -6.28 2.34", "C -0.99 -5.04 2.29", "H -1.39 -7.11 1.80", "H -2.84 -6.11 1.88", "H -2.04 -6.62 3.36", "H -0.83 -4.74 1.25", "H -0.01 -5.25 2.74", "C -2.11 -4.26 4.75", "O -2.37 -4.85 5.70", "C -3.37 -3.53 2.56", "O -4.44 -3.67 2.15"], "nearest_atoms_of_the_slab": ["H 0.00 0.00 0.00", "H -0.08 -6.14 0.01", "H -2.85 -1.68 0.00", "H -0.09 -3.21 0.00", "H -2.72 -4.62 0.01", "H -2.69 -7.59 0.01", "H -5.27 -3.15 0.01", "N -0.09 -0.12 -1.00", "N -2.69 -1.62 -1.00", "N -0.10 -3.12 -1.01", "N -0.09 -6.11 -1.01", "H 2.51 -1.61 0.02", "N -2.69 -4.61 -1.00", "H -0.11 -9.11 0.01", "H 2.51 -4.64 0.01", "H -5.26 -6.08 0.01", "N -2.69 -7.59 -1.01", "N -5.27 -3.11 -1.01", "Ti -1.82 -0.13 -2.05", "H -2.69 1.38 0.02", "Ti 0.77 -1.62 -2.06", "Ti -1.82 -3.11 -2.07", "N 2.49 -1.62 -1.00", "N -0.10 -9.09 -1.00", "Ti 0.77 -4.61 -2.08", "Ti -1.82 -6.09 -2.07", "N 2.49 -4.61 -1.00", "N -5.27 -6.10 -1.00"]}}, "as_the_other_functionals_relaxed_it": {"rev-vdW-DF2": {"lattice_longer_by_percent": 0.1, "distance_from_its_O_to_H_ang": 2.37}, "vdW-DF2": {"lattice_longer_by_percent": 2.5, "distance_from_its_H_to_H_ang": 2.07}}, "orbital_levels_from_the_vacuum_eV": {"about": "An empty level within 1.2 eV of the vacuum is left out.", "r²SCAN+rVV10": {"free_adsorbate": {"highest_filled": -5.7, "lowest_empty": -1.58}}}, "runs_below": "They are those on the slab with its adsorbate, and any that ran out of memory. The references' had like inputs, and are left out with their warnings. The first steps were stopped after six on purpose, which the DFT code can call a failure.", "run_times": ["relaxations with a learned potential, and not DFT (142 atoms): 53 s on one shared H100.", "search for poses with the learned potential PET-MAD-S 1.6.0 and D3, 2 runs (142 atoms): 1,430 to 1,747 s each on 16 vCPUs (AMD EPYC).", "r²SCAN+rVV10 first steps from several poses in the DFT code, 4 runs (142 atoms): 464 to 1,969 s each on 8 vCPUs (AMD EPYC, Intel Xeon).", "r²SCAN+rVV10 relaxation, 6 runs (142 atoms): 96 to 860 s each on 8 vCPUs (AMD EPYC, Intel Xeon).", "r²SCAN+rVV10 single point (142 atoms): 2,776 s on 16 vCPUs (Intel Xeon).", "r²SCAN+rVV10 single point, 3 runs (142 atoms): 629 to 2,070 s each on 8 vCPUs (AMD EPYC, Intel Xeon).", "run in the DFT code that needed more memory: 398 s on 8 vCPUs (AMD EPYC).", "rev-vdW-DF2 relaxation (142 atoms): 601 s on 8 vCPUs (Intel Xeon).", "rev-vdW-DF2 single point (142 atoms): 142 s on 8 vCPUs (AMD EPYC).", "vdW-DF2 relaxation (142 atoms): 2,719 s on 8 vCPUs (Intel Xeon).", "vdW-DF2 single point (142 atoms): 287 s on 16 vCPUs (Intel Xeon)."]}